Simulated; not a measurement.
{"material": "amorphous Zr₅₅Y₄₅ oxide", "nominal_atomic_percent": {"O": 63.96, "Y": 16.22, "Zr": 19.82}, "how_its_cells_were_made": "The learned potential PET-MAD-S 1.6 cooled 6 melts of about 99 atoms (starting temperature 4000 to 4400 K) at 96 to 820 K/ps, with its pressure corrected to DFT's, to 45% of their starting temperature, and then to 300 K in a few ps. VASP, in r²SCAN+rVV10 without spin, then relaxed each glass's atoms and volume at 0 K. Springs kept the hot anions from pairing. So fast a quench leaves more disorder than a real glass has, and the composition may really crystallise or unmix.", "remarks": ["Some of these results are doubtful; see the notes after them."], "cell": "Number 1 of 5. One cell's values scatter about the glass's.", "atoms_in_the_cell": {"O": 64, "Y": 16, "Zr": 20}, "structure": {"method": "A learned potential's quench, last relaxed in r²SCAN+rVV10 by our DFT code.", "cubic_cell_side_angstrom": 11.088, "positions_angstrom": {"O": [[8.79, 3.42, 7.34], [7.3, 1.28, 3.78], [10.7, 10.79, 3.75], [8.2, 3.99, 2.55], [9.18, 5.79, 5.57], [9.9, 6.9, 1.82], [7.94, 5.92, 8.5], [8.7, 8.54, 7.13], [7.73, 1.23, 6.41], [5.57, 9.55, 10.37], [5.89, 0.6, 1.52], [1.94, 1.81, 3.68], [2.42, 10.04, 9.64], [5.73, 9.6, 4.14], [10.87, 9.53, 10.34], [6.0, 3.41, 1.15], [4.36, 5.61, 3.41], [6.43, 4.3, 5.2], [5.26, 1.49, 7.31], [10.6, 7.92, 4.75], [3.51, 4.78, 7.46], [0.61, 9.31, 7.72], [2.06, 5.91, 1.81], [2.97, 7.42, 10.66], [2.7, 9.62, 4.32], [3.06, 0.28, 1.04], [3.94, 7.6, 5.43], [4.64, 8.59, 2.02], [4.87, 5.79, 0.61], [8.17, 3.13, 9.84], [4.45, 0.63, 4.71], [8.65, 1.19, 0.92], [6.78, 7.44, 1.05], [5.66, 9.29, 7.38], [3.8, 3.3, 5.08], [6.05, 1.2, 9.8], [1.32, 9.03, 1.85], [9.9, 1.94, 4.56], [4.32, 3.85, 10.03], [0.51, 4.04, 6.05], [3.25, 10.68, 6.95], [8.3, 5.53, 0.19], [2.97, 3.45, 1.25], [2.37, 2.43, 7.41], [5.72, 6.89, 9.44], [8.18, 8.86, 9.66], [9.85, 10.81, 6.49], [6.2, 3.83, 8.0], [10.45, 3.85, 0.22], [1.6, 5.35, 9.69], [0.75, 6.36, 7.37], [1.1, 0.74, 6.17], [8.57, 0.44, 9.16], [8.4, 9.39, 4.09], [10.29, 6.92, 9.97], [11.04, 0.71, 8.75], [3.34, 1.38, 9.4], [0.03, 3.32, 8.67], [0.12, 3.75, 2.88], [6.75, 6.85, 6.36], [8.47, 9.3, 1.39], [1.84, 6.0, 4.5], [7.25, 7.05, 3.66], [0.29, 0.88, 1.05]], "Y": [[5.99, 2.13, 5.28], [4.7, 10.75, 8.81], [2.42, 4.16, 3.22], [1.15, 7.7, 9.34], [9.69, 4.86, 9.44], [0.73, 9.78, 5.55], [4.15, 10.69, 2.74], [6.25, 5.4, 2.35], [10.1, 1.86, 10.46], [10.33, 8.92, 2.65], [4.55, 5.53, 5.59], [6.42, 4.81, 10.12], [7.37, 10.73, 10.92], [10.51, 2.17, 6.76], [2.91, 7.48, 3.18], [4.33, 1.99, 0.32]], "Zr": [[7.65, 4.9, 6.71], [8.78, 0.27, 4.87], [4.87, 7.81, 0.02], [9.84, 4.83, 1.78], [0.11, 1.66, 2.99], [1.53, 4.45, 7.87], [9.83, 9.92, 8.47], [0.18, 5.96, 5.53], [7.32, 2.15, 1.97], [4.23, 3.0, 8.24], [6.94, 7.88, 8.2], [7.34, 1.97, 8.35], [6.84, 8.7, 2.69], [2.85, 1.55, 5.49], [1.43, 10.36, 0.4], [1.83, 0.37, 8.25], [4.44, 9.46, 5.67], [8.8, 7.52, 0.12], [2.92, 5.22, 0.17], [8.44, 7.7, 5.31]]}}, "density": {"method": "The volume that VASP's r²SCAN+rVV10 gave after the learned potential's quench.", "known_error": "It was 4% from the measured density (root mean square) in 45 oxide glasses and dense films.", "g_per_cm3": 5.2}, "thermal_conductivity": {"method": "Calculated by the harmonic theory of Allen and Feldman, in r²SCAN+rVV10 without spin, by our plane-wave PAW DFT code. That relaxed the cell's atoms again at its volume, to 0.003 eV/Å, and found its force constants by perturbation theory, at 500 eV and Γ. They were interpolated to 4×4×4 wavevectors, with the long-ranged forces of the Born charges. A mode's diffusivity sums its couplings to the others by the heat flux, and we gave that sum's delta function a Gaussian's standard deviation of 1.1 meV, which is four spacings of the lower half of the modes. The modes have Bose–Einstein statistics, and the structure is frozen at every temperature. Anharmonicity, the long free paths of sound waves, any electrons' heat and a film's interfaces are left out.", "known_error": "It usually reads low, and it failed its check on films. For about 55 bulk oxide glasses at room temperature, it gave a median 0.8 of the measured value, and 0.65 to 1.1 for eight in ten. About a quarter of those were measured as diffusivities, which we multiplied by our own heat capacities. For 19 oxide and nitride films the median was 0.8 too, but that range was 0.5 to 1.6, and it predicted the changes between one laboratory's films no better than assuming none. In–Zn and In–Ga–Zn oxides read 0.45 to 0.75, and no oxide of Hf or Zr could be checked. Other temperatures are nearly unchecked, and the cold values can be much lower still, as Si₃N₄'s was at 100 K.", "at_300_k_w_per_m_k": 0.947, "along_x_y_and_z_at_300_k_w_per_m_k": [0.897, 0.98, 0.963], "by_temperature_w_per_m_k": {"100 K": 0.479, "150 K": 0.668, "200 K": 0.798, "250 K": 0.886, "300 K": 0.947, "400 K": 1.02, "500 K": 1.06, "600 K": 1.08}}, "dielectric_response": {"method": "Perturbation theory in r²SCAN+rVV10 by our DFT code, on a shifted 2×2×2 mesh, with the ions' part from the harmonic modes at Γ. One soft mode can dominate that part in a cell.", "known_error": "These weren't themselves checked against measurements. In 356 oxide cells both constants were a median 2% above those of a method in VASP, whose static constant erred by about 25% against measured oxides. That one was 1.6 to 1.8 times too high for five of nine films with much La or Zr, and only 0.4 to 0.6 of the four highest measured constants, those of Nb₂O₅, SrTa₂O₆, LaLuO₃ and a bismuth borate.", "electronic_dielectric_constant": 4.22, "static_dielectric_constant": 19.3, "mean_born_charges_e": {"O": -2.48, "Y": 3.87, "Zr": 4.85}}, "notes_on_the_results": {"remarks": ["3 of the 6 melts showed Bragg peaks at first, and ended amorphous only when cooled again, faster.", "1 of the 6 melts ended with crystallites or stacked layers, and is left out."]}, "run_times": ["r²SCAN+rVV10 relaxation, perturbation theory with a field and Allen–Feldman sums in our DFT code (100 atoms): 538 s on 16 vCPUs (AMD EPYC)."]}